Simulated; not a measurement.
{"formula": "ScPd6Cu", "space_group": "Fm-3m", "property": "Bader charges", "method": {"name": "r²SCAN, with Bader's analysis of the density", "program": "our DFT code", "known_error": "In our tests on over 100 crystals, our DFT code's and VASP's mean charges of an element differed by 0.01 e in the median, and by about 0.3 e at most, in perchlorates, where our DFT code's match a calculation with all the electrons."}, "notes": ["A Bader charge is not an oxidation state: in a salt it's usually smaller, and in an alloy it also counts how the atoms share the space.", "Our own script averages the atoms' charges, and gives any maximum of the density on a bond between two like atoms of a non-metal or metalloid to those atoms.", "Electrons between the atoms, as in an electride, count as an atom's unless the density has a maximum there."], "structure": {"cell": {"a": 7.825}, "sites": [["Sc", "4a", 0, 0, 0], ["Pd", "24d", 0, 0.25, 0.25], ["Cu", "4b", 0.5, 0.5, 0.5]], "relaxed_in": "r²SCAN", "starting_structure": "a calculated one, made by putting other elements into a structure from the Materials Project or the Crystallography Open Database and relaxing it with the learned potential PET-OMat"}, "values": {"mean_charges_e": {"Sc": 1.66, "Pd": -0.33, "Cu": 0.32}, "mean_basin_volumes_Å3": {"Sc": 9.6, "Pd": 16.4, "Cu": 11.7}}, "ground_state": {"method": "r²SCAN", "program": "our DFT code", "energy_above_hull_meV_per_atom": 55, "magnetic_order": "none"}, "run_times": {"this_property": ["Our DFT code, r²SCAN single point with Bader charges (8 atoms, 9×9×9 k-mesh): 12 s on 4 vCPUs (AMD EPYC)."]}}